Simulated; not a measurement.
{"fragment": "CH3CH2CH2CH3", "formula": "C4H10", "face": "tetragonal WSi₂(112)", "about": "Part of a network of reactions for the thermal atomic layer deposition of WSi2 on itself. The slab was cut from the crystal at rev-vdW-DF2's lattice (a = 3.226, c = 7.858 Å), and is 8.4 Å thick, with its lowest 57% of atoms held and Si outermost. In rev-vdW-DF2 it had the lowest surface energy of 19 endings of 9 low-index faces that aren't polar, each in its smallest cell, at chemical potentials midway between those of the film's equilibria with its two neighbouring solids. In rev-vdW-DF2's tests of this slab with Cl, CO and an adatom, a finer k-mesh than the energies' moved an energy of adsorption by up to 0.005 eV (0.3%), a wider cell (where the site was the same) by 0.04 eV (2.4%), and more held layers by 0.09 eV (5.5%), where the percentages are of those energies' mean size. Its outer atoms shift off their symmetric places, in patterns that lie within 0.02 eV a cell of one another. The film is taken to be this form of the crystal, though it may grow in another, or be amorphous.", "method": "Plane-wave PAW DFT. rev-vdW-DF2 made the structures and vibrations, from starts that learned potentials proposed, and r²SCAN+rVV10, optB88-vdW and RPBE are single points on those structures. optB88-vdW is close kin to rev-vdW-DF2, so their agreement shows little, and RPBE has no dispersion, so it binds large fragments too weakly. A star marks what is adsorbed. Each fragment is alone in its cell on a clean face, where a film that grows is crowded and rough. Energies are electronic, with no zero-point energy unless they say so. The slab is W24Si60, with its lowest 48 atoms held, in a cell of 1.24 nm² by 25 Å, with a dipole correction. Its k-mesh is 2×2 shifted for structures and 3×3 for energies, which are extrapolated from a Gaussian smearing of 0.2 eV. Each energy had a search for lower electronic states. rev-vdW-DF2's also tested for a magnet, and the other methods have spin only where it found one. Free molecules and solids were relaxed in rev-vdW-DF2 too, in cells and meshes of their own, and each method has one cutoff for them and the slab. Atoms count as bonded within 1.22 times the sum of their covalent radii plus 0.1 Å, and hollows of different stacking aren't told apart. Wavenumbers are with the slab held still, so by the reduced mass the stretch of a bond to one of its atoms is too low, by up to about half where that atom is much the lighter.", "search": "The learned potential PET-MAD relaxed 112 starts, which were made by docking it at random sites. It then tried 64 changes to the lowest. Another learned potential relaxed 144 more starts. DFT relaxed 5 of the proposed structures.", "known_errors": ["Against 9 binding energies of H, O and small molecules on Ru, Rh and Ir, derived from measurements, the mean absolute error was 0.33 eV (29% of the mean size) in rev-vdW-DF2, 0.49 (43%) in r²SCAN+rVV10, 0.33 (29%) in optB88-vdW and 0.29 (25%) in RPBE. In rev-vdW-DF2, all of them were too strong. RPBE's error is mostly that of NH₃ and two alkanes, which it binds too weakly or not at all. In rev-vdW-DF2, 7 differences between them of over 0.2 eV (0.61 on average) were 25% off, and 100% had the right sign. So rev-vdW-DF2 missed our pass mark (0.2 eV and 25%, with differences under 50% off and 85% right in sign). Trends between faces are barely tested. No measured case had a halogen, a precursor or a large ligand, or was on Mo or a compound.", "A random 75 early fragments were searched again, about three times as hard and from another seed. In rev-vdW-DF2 that found a state over 0.1 eV lower (3% of a mean formation energy) in 6 of them, by at most 0.8 eV. The larger ones among them had had about 50 to 65 starts on PET-MAD, where later ones have 112."], "adsorption_energy_eV": {"reaction": "CH3CH2CH2CH3(g) → CH3CH2CH2CH3*", "rev-vdW-DF2": -0.4, "r²SCAN+rVV10": -0.4, "optB88-vdW": -0.49, "RPBE": 0.2, "range": "0.69 eV, 185% of their mean size (0.09 eV without RPBE)", "signs": "differ, but only by RPBE's"}, "formation_energy_eV": {"reaction": "4 CH4(g) → CH3CH2CH2CH3* + 3 H2(g)", "rev-vdW-DF2": 1.56, "r²SCAN+rVV10": 1.81, "optB88-vdW": 1.47, "RPBE": 2.58, "range": "1.11 eV, 60% of their mean size (0.34 eV without RPBE)", "signs": "agree"}, "desorption": {"about": "Whole, by detailed balance with an ideal gas, assuming that every collision sticks with no barrier, on 15 sites a nm². It may react sooner. The adsorbate's atoms vibrate harmonically on a rigid slab, with imaginary modes and those under 50 cm⁻¹ raised to that, which understates the entropy of what is loosely bound.", "°C": [200, 300, 400], "rev-vdW-DF2_zero_point_change_on_adsorbing_eV": 0.0, "free_energy_of_adsorption_at_10_Pa_eV": {"rev-vdW-DF2": [0.71, 0.94, 1.15], "r²SCAN+rVV10": [0.71, 0.93, 1.14], "optB88-vdW": [0.62, 0.85, 1.06]}, "log10_rate_constant_per_s": {"rev-vdW-DF2": [11.6, 12.2, 12.6], "r²SCAN+rVV10": [11.6, 12.1, 12.5], "optB88-vdW": [10.7, 11.4, 11.9], "range": [0.9, 0.8, 0.7]}, "unbound_at_this_structure_or_too_weakly_bound_for_a_rate_in": ["RPBE"]}, "in_rev-vdW-DF2": {"bonded": "no bond to the slab", "bonds_to_the_slab_Å": "none, and the nearest contact is 2.75 Å", "own_bonds_Å": {"C1–C5": 1.53, "C5–C8": 1.53, "C8–C11": 1.53}, "bader_charge_e": -0.04, "bader_charges_e": {"C1": 0.02, "C5": 0.05, "C8": 0.05, "C11": 0.02}, "work_function_eV": {"clean": 4.63, "with_it": 4.49}, "largest_move_of_a_slab_atom_Å": 0.05, "wavenumbers_cm-1": "23 37 48 61 69 84 143 221 250 268 418 703 780 825 928 952 999 1047 1134 1158 1237 1268 1279 1334 1360 1361 1414 1426 1440 1441 1447 1449 2853 2856 2919 2922 2926 2938 2980 2984 3000 3000", "structure_Å": "C1 0.00 0.00 3.18; H2 -0.30 0.58 2.29; H3 -0.20 0.63 4.07; H4 1.09 -0.17 3.12; C5 -0.77 -1.31 3.26; H6 -0.43 -1.91 4.12; H7 -0.54 -1.93 2.36; C8 -2.29 -1.13 3.33; H9 -2.61 -0.45 2.52; H10 -2.54 -0.60 4.27; C11 -3.06 -2.44 3.23; H12 -2.85 -2.95 2.28; H13 -4.15 -2.28 3.29; H14 -2.78 -3.13 4.05"}, "run_times": ["a search for a fragment's poses with the learned potential PET-MAD (98 atoms): 841 s on 16 vCPUs (Intel Xeon).", "relaxations with a learned potential, and not DFT (98 atoms): 29 s on one shared H100.", "rev-vdW-DF2 relaxation of a slab, 6 runs (84 to 98 atoms): 26 to 345 s each on 16 vCPUs (AMD EPYC, Intel Xeon).", "rev-vdW-DF2 single point on a slab, with a search for lower electronic states, 3 runs (84 to 98 atoms): 16 to 209 s each on 16 vCPUs (AMD EPYC).", "r²SCAN+rVV10 single point on a slab, with a search for lower electronic states, 2 runs (84 to 98 atoms): 82 to 112 s each on 16 vCPUs (AMD EPYC).", "optB88-vdW single point on a slab, with a search for lower electronic states, 2 runs (84 to 98 atoms): 29 to 65 s each on 16 vCPUs (AMD EPYC).", "RPBE single point on a slab, with a search for lower electronic states, 2 runs (84 to 98 atoms): 19 to 28 s each on 16 vCPUs (AMD EPYC).", "rev-vdW-DF2 force constants of an adsorbate by finite differences in the DFT code, 3 runs (98 atoms): 300 to 870 s each on 16 vCPUs (AMD EPYC, Intel Xeon)."]}